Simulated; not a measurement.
{"formula": "AgAl6", "space_group": "P-1", "property": "relaxed structure and formation energy", "method": {"name": "r²SCAN", "program": "dft", "known_error": "On alloys and other crystals with few anions or none in our tests, it missed measured formation enthalpies by 0.05 eV per atom and volumes by 1.5% on average. Its competing phases and elements may have used any of our builds. Put on one zero, their energies agreed within 0.13 meV per atom in nine of ten, but about one magnetic run in fifty ended in another state."}, "notes": ["The hull is built from a list of measured and predicted phases of these elements, in the same method. Most of those were relaxed by a learned potential and then loosely by DFT, which in a few left the potential's cell as it was.", "In our tests the cohesive energies of 22 transition metals missed by 0.4 eV per atom on average, and a compound carries its elements' errors in proportion.", "The states at the Fermi level are averaged over about 0.1 eV.", "A label such as Al1 counts that element's sites, in the structure's order.", "The crystal's structure is within 0.1 Å of space group C2/m.", "The formation energy is relative to fcc Ag and fcc Al."], "caution": "Some of these results are doubtful; see the notes after them.", "values": {"formation_energy_eV_per_atom": 0.04, "energy_above_hull_meV_per_atom": 52, "cohesive_energy_eV_per_atom": 3.45, "band_gap_eV": 0.0, "states_at_fermi_level_per_eV_per_atom": 0.36, "unenhanced_sommerfeld_coefficient_mJ_per_K2_per_mol_of_atoms": 0.85, "density_g_per_cm3": 3.94, "volume_Å3_per_atom": 16.25, "magnetic_order": "none", "dimensions_of_bonding": 3, "is_polar": false, "nearest_neighbours_Å": {"Al–Al": 2.79, "Ag–Al": 2.8}, "neighbours": {"Ag": "12 Al at 2.80 to 2.88 Å [cuboctahedron]", "Al1": "11 Al at 2.80 to 2.86 Å and 1 Ag at 2.85 Å [cuboctahedron]", "Al2": "3 Ag (1 at 2.80, 1 at 2.87 and 1 at 2.88 Å) and 9 Al at 2.82 to 2.91 Å [cuboctahedron]", "Al3": "10 Al at 2.79 to 2.91 Å and 2 Ag at 2.85 and 2.86 Å [cuboctahedron]"}, "lowest_mixture_of_other_formulas": [{"formula": "Al", "share_of_atoms": 0.714}, {"formula": "AgAl", "space_group": "Pmmn", "share_of_atoms": 0.286, "formation_energy_eV_per_atom": -0.043, "structure_is_from": "Alexandria"}], "energy_above_that_mixture_meV_per_atom": 52}, "structure": {"cell": {"a": 4.033, "b": 4.899, "c": 6.346, "alpha": 83.38, "beta": 90.18, "gamma": 66.12}, "sites": [["Ag", "1a", 0, 0, 0], ["Al", "2i", 0.1446, 0.7103, 0.427], ["Al", "2i", 0.2821, 0.4358, 0.8548], ["Al", "2i", 0.43, 0.139, 0.2907]], "relaxed_in": "r²SCAN", "before_relaxation": {"source": "a calculated one from the Alexandria database", "space_group": "P-1", "cell": {"a": 4.124, "b": 4.806, "c": 6.473, "alpha": 83.76, "beta": 89.81, "gamma": 67.37}, "sites": [["Ag", "1a", 0, 0, 0], ["Al", "2i", 0.1437, 0.7099, 0.4265], ["Al", "2i", 0.2828, 0.4362, 0.8544], ["Al", "2i", 0.4299, 0.1381, 0.291]]}}, "notes_on_the_results": {"notes": ["DFT reaches this structure both by itself and after a learned potential has taken the relaxation's first steps. No distortion of lower symmetry was looked for, except any that an order of spins or orbitals brings, so the crystal may be unstable against one.", "Another structure of this formula, one from Alexandria in space group R-3m, lies 40 meV per atom below the crystal. That structure has a formation energy of 0.000 eV per atom and 16.1 Å³ per atom, and is listed with 7 atoms in its primitive cell. On its own mesh of k-points, that structure's gap is zero in r²SCAN.", "No moments survive from a start with parallel spins."]}, "run_times": {"relaxation_and_ground_state": ["The learned potential PET-MAD, first guess at the structure, which DFT may not use (7 atoms): 19 s on 4 vCPUs (Intel Xeon).", "r²SCAN single point, 3 runs (7 atoms): from 8 s (80 k-points, spin-polarised) to 14 s (90 k-points, spin-polarised) on 4 vCPUs (Intel Xeon), summing to 35 s.", "r²SCAN single point (7 atoms, 294 k-points, spin-polarised, light settings): 7 s on 16 vCPUs (Intel Xeon).", "r²SCAN relaxation, 4 runs (7 atoms): from 3 s (140 k-points, 5 steps) to 25 s (840 k-points, 9 steps) on 16 vCPUs, summing to 58 s.", "r²SCAN single point with band energies (7 atoms, 420 k-points, bands at 985 k-points): 12 s on 16 vCPUs (Intel Xeon).", "Together these used 24 vCPU-minutes."]}}